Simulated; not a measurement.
{"formula": "Ag2InSe3", "space_group": "Fdd2", "property": "plasma frequency and Fermi velocity", "method": {"name": "r²SCAN+rVV10", "program": "The DFT code and BoltzTraP2 26.3.1", "known_error": "In our tests on 28 metals, its plasma frequencies missed the measured ones by 13% in the median and were mostly too high, most of all in the magnets Fe and FeSn, at 1.7 and 2.6 times the measured."}, "notes": ["BoltzTraP2 interpolated the bands from 433 irreducible k-points. The sums over the Fermi surface are at 300 K, without spin–orbit coupling. The plasma frequency is Drude's, unscreened. All electrons are taken to have one mean free path λ, which isn't calculated. Correlations that make electrons heavier are left out."], "values": {"plasma_frequency_eV": 2.02, "rms_fermi_velocity_1e5_m_per_s": 3.01, "resistivity_times_mean_free_path_1e-16_ohm_m2": 38.7, "lowest_plasma_frequency_eV": 1.81, "highest_plasma_frequency_eV": 2.14, "resistivity_times_mean_free_path_along_best_axis_1e-16_ohm_m2": 33.3, "resistivity_times_mean_free_path_along_worst_axis_1e-16_ohm_m2": 46.3}, "structure": {"cell": {"a": 8.464, "b": 25.432, "c": 11.949}, "sites": [["Ag", "8a", 0, 0, 0], ["Ag", "8a", 0, 0, 0.4973], ["Ag", "16b", 0.0029, 0.1667, 0.4935], ["In", "16b", 0.0112, 0.3325, 0.4964], ["Se", "16b", 0.0013, 0.2503, 0.8716], ["Se", "16b", 0.005, 0.4163, 0.3693], ["Se", "16b", 0.0074, 0.4172, 0.8742]], "relaxed_in": "r²SCAN+rVV10", "starting_structure": "a calculated one from the Alexandria database"}, "ground_state": {"method": "r²SCAN+rVV10", "program": "dft", "energy_above_hull_meV_per_atom": 70, "magnetic_order": "none"}, "notes_on_the_results": {"notes": ["The plasma frequency is 2.14 eV along a, 2.09 along c and 1.81 along b, with a root mean square of 2.02. On their own k-mesh, these sums have 0.46 states per eV and atom at the Fermi level.", "The resistivity times λ is 33.3 × 10⁻¹⁶ Ω m² along c, 38.7 along a and 46.3 along b, with a harmonic mean of 38.7."]}, "run_times": {"this_property": ["r²SCAN+rVV10 single point with band energies, 7 runs (24 atoms, 96 k-points): from 48 s (bands at 30 k-points) to 6.9 min (bands at 320 k-points) on 16 vCPUs, summing to 22 min.", "BoltzTraP2, band interpolation and Boltzmann transport, 4 runs (24 atoms, 8 bands): from 2 s (175 irreducible k-points) to 3 s (433 irreducible k-points) on 4 vCPUs (Intel Xeon), summing to 11 s.", "Together these used 5.8 vCPU-hours."]}}